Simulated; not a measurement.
{"formula": "Cs2TlI3", "space_group": "Immm", "property": "relaxed structure and formation energy", "method": {"name": "r²SCAN+rVV10", "program": "our DFT code"}, "notes": ["A learned potential took the relaxation's first steps, and DFT finished it. No distortion of lower symmetry was looked for, except any that an order of spins or orbitals brings, so the crystal may be unstable against one.", "The values with spin–orbit coupling rest on a further run, with no atom moved. All the others leave it out. In our tests on six compounds, our DFT code and VASP differed by 0.01 eV per atom on average in the coupling's effect on the formation energy.", "The hull is built from a list of measured and predicted phases of these elements, in the same method. Most of those were relaxed by a learned potential and then loosely by DFT, which in a few left the potential's cell as it was.", "Without spin–orbit coupling, which lowers free atoms of Tl, Pb, Bi and Po, the cohesive energy is too high.", "A label such as I1 counts that element's sites, in the structure's order.", "The formation energy is relative to bcc Cs, hcp Tl and solid I₂.", "Our list of phases has no other structure of this formula, so none was compared.", "Without spin–orbit coupling, the gap in r²SCAN+rVV10 of a halide of Tl or Pb is typically about 10% too narrow.", "With spin–orbit coupling a gap in r²SCAN+rVV10 is usually too narrow, so it needn't be nearer the real one than the gap without."], "structure": {"cell": {"a": 5.222, "b": 7.447, "c": 15.826}, "sites": [["Cs", "4i", 0, 0, 0.329], ["Tl", "2a", 0, 0, 0], ["I", "2d", 0.5, 0, 0.5], ["I", "4j", 0.5, 0, 0.1502]], "relaxed_in": "r²SCAN+rVV10", "before_relaxation": {"source": "a calculated one from the Alexandria database", "space_group": "Immm", "cell": {"a": 5.361, "b": 7.61, "c": 16.11}, "sites": [["Cs", "4i", 0, 0, 0.3302], ["Tl", "2a", 0, 0, 0], ["I", "2d", 0.5, 0, 0.5], ["I", "4j", 0.5, 0, 0.151]]}}, "values": {"formation_energy_eV_per_atom": -1.392, "energy_above_hull_meV_per_atom": 51, "cohesive_energy_eV_per_atom": 2.77, "band_gap_eV": 3.7, "gap_is_direct": true, "least_direct_gap_eV": 3.7, "density_g_per_cm3": 4.59, "volume_Å3_per_atom": 51.28, "magnetic_order": "none", "formation_energy_with_spin_orbit_eV_per_atom": -1.355, "band_gap_with_spin_orbit_eV": 3.18, "least_direct_gap_with_spin_orbit_eV": 3.23, "dimensions_of_bonding": 3, "is_polar": false, "nearest_neighbours_Å": {"Tl–I": 3.53, "Cs–I": 3.74}, "neighbours": {"Cs": "6 I (2 at 3.74, 2 at 3.76 and 2 at 3.85 Å) [CsI₆ octahedron, angles 85 to 94°]", "Tl": "6 I (4 at 3.53 and 2 at 3.72 Å) [TlI₆ octahedron, angles 85 to 95°]", "I1": "2 Tl at 3.72 Å and 4 Cs at 3.76 Å", "I2": "2 Tl at 3.53 Å and 4 Cs (2 at 3.74 and 2 at 3.85 Å)"}, "lowest_mixture_of_other_formulas": [{"formula": "CsI", "space_group": "Pm-3m", "share_of_atoms": 0.667, "formation_energy_eV_per_atom": -1.802, "structure_is_from": "the Materials Project"}, {"formula": "TlI", "space_group": "Cmcm", "share_of_atoms": 0.333, "formation_energy_eV_per_atom": -0.724, "structure_is_from": "the Materials Project"}], "energy_above_that_mixture_meV_per_atom": 51}, "notes_on_the_results": {"notes": ["Through its 6 I, Tl shares edges with 2 Tl, and corners with 2 Tl (Tl–I–Tl 180°). That count leaves out Cs.", "The relaxed crystal is itself among the listed phases, one from Alexandria.", "No moments survive from a start with parallel spins.", "The band gap is direct, at the zone-boundary point k = (0.5, 0.5, 0). The valence bands are as high at a point near k = (0.3, 0.5, 0.5), to within 0.01 eV. Here k is in the reciprocal axes of the conventional cell."], "on_the_method": {"known_error": "On compounds with a large volume per atom in our tests, it missed measured formation enthalpies by 0.06 eV per atom and volumes by 1.7% on average. Its competing phases and elements may have used any of our builds. Put on one zero, their energies agreed within 0.13 meV per atom in nine of ten, but about one magnetic run in fifty ended in another state."}}, "run_times": {"relaxation_and_ground_state": ["The learned potential PET-MAD, first guess at the structure, which DFT may not use (6 atoms): 9 s on 4 vCPUs (AMD EPYC).", "Our DFT code, r²SCAN+rVV10 single point, 2 runs (6 atoms): 6 s (24 k-points) and 8 s (36 k-points, spin-polarised) on 4 vCPUs (AMD EPYC).", "Our DFT code, r²SCAN+rVV10 relaxation (6 atoms, 36 k-points, 6 steps): 12 s on 4 vCPUs (AMD EPYC).", "Our DFT code, r²SCAN+rVV10 relaxation (6 atoms, 135 k-points, 4 steps): 5 s on 16 vCPUs (AMD EPYC).", "Our DFT code, r²SCAN+rVV10 single point with band energies, 2 runs (6 atoms, 36 k-points): 9 s (bands at 62 k-points) and 9 s (bands at 45 k-points) on 4 vCPUs (AMD EPYC).", "Our DFT code, r²SCAN+rVV10+SOC single point with band energies, 2 runs (6 atoms, 24 k-points): 12 s (bands at 10 k-points) and 20 min (with a search for the band edges over many further k-points) on 16 vCPUs (Intel Xeon).", "Together these used 5.4 vCPU-hours."]}}